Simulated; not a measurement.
{"fragment": "Ti(CH3)2Cp2", "formula": "TiC12H16", "covered_by": "Si*, 16 in the cell, or 8.8 a nm²", "abbreviations": {"Cp": "cyclopentadienyl, C5H5"}, "face": "C54-TiSi₂(111)", "about": "Part of a network of reactions for the thermal atomic layer deposition of TiSi2 on itself. The slab was cut from the crystal at rev-vdW-DF2's lattice (a = 4.805, b = 8.267, c = 8.541 Å), and is 6.9 Å thick, with its lowest 42% of atoms held and Si outermost. In rev-vdW-DF2 it had the lowest surface energy of 26 endings of 9 low-index faces that aren't polar, each in its smallest cell, at chemical potentials midway between those of the film's equilibria with its two neighbouring solids. In rev-vdW-DF2's tests of this slab with Cl, CO and an adatom, a finer k-mesh than the energies' moved an energy of adsorption by up to 0.01 eV (1.1%), a wider cell (where the site was the same) by 0.006 eV (0.5%), and more held layers by 0.04 eV (3.5%), where the percentages are of those energies' mean size. The film is taken to be this form of the crystal, though it may grow in another, or be amorphous.", "method": "Plane-wave PAW DFT in our DFT code. rev-vdW-DF2 made the structures and vibrations, from starts that learned potentials proposed, and r²SCAN+rVV10, optB88-vdW and RPBE are single points on those structures. optB88-vdW is close kin to rev-vdW-DF2, so their agreement shows little. RPBE has no dispersion, so it binds large fragments too weakly, to the slab and to each other. A star marks what is adsorbed. Energies are electronic, with no zero-point energy unless they say so. PET-MAD ran with D3 dispersion. The slab is Ti32Si64, with its lowest 40 atoms held, in a cell of 1.82 nm² by 27.5 Å, with a dipole correction. Its k-mesh is 2×2 shifted for structures and 2×2 shifted for energies, which are extrapolated from a Gaussian smearing of 0.2 eV. Each energy had a search for lower electronic states. rev-vdW-DF2's also tested for a magnet, and the other methods have spin only where it found one. In a bond or a structure the slab's atoms are marked (s) and the layer's (l), and z is from the slab's highest atom under the layer alone. Atoms count as bonded within 1.22 times the sum of their covalent radii plus 0.1 Å, and hollows of different stacking aren't told apart. Wavenumbers are with the slab held still, so by the reduced mass the stretch of a bond to one of its atoms is too low, by up to about half where that atom is much the lighter. The layer is held still too, so the stretch of a heavy atom's bond to one of its light atoms can be several times too low. The layer serves as the surface. Its atoms stay near their places in the lowest arrangement found in which all touch the slab, and none of the slab's moves by over about 1.8 Å. Each energy is taken against that layer alone. Whatever the equation names is added to the whole layer. Whether such a layer would form, or last at a process's temperature, isn't tested here.", "the_layer_alone_in_rev-vdW-DF2": {"copies_by_their_bonds": {"Si to 2 Si and 1 Ti": 7, "Si to 4 Si and 2 Ti": 5, "Si to 2 Si and 2 Ti": 2, "Si to 3 Si and 2 Ti": 1, "Si to 1 Si and 1 Ti": 1}, "contacts_of_bonding_length_between_copies": {"Si–Si": 14}, "it_rebuilds_the_face": "It moves atoms of the slab by up to about 1.2 Å."}, "known_errors": ["Against 9 binding energies of H, O and small molecules on Ru, Rh and Ir, derived from measurements, the mean absolute error was 0.33 eV (29% of the mean size) in rev-vdW-DF2, 0.49 (43%) in r²SCAN+rVV10, 0.33 (29%) in optB88-vdW and 0.29 (25%) in RPBE. In rev-vdW-DF2, all of them were too strong. RPBE's error is mostly that of NH₃ and two alkanes, which it binds too weakly or not at all. In rev-vdW-DF2, 7 differences between them of over 0.2 eV (0.61 on average) were 25% off, and 100% had the right sign. So rev-vdW-DF2 missed our pass mark (0.2 eV and 25%, with differences under 50% off and 85% right in sign). Trends between faces are barely tested. No measured case had a halogen, a precursor or a large ligand, or was on Mo or a compound.", "In all 26 whole reactions that were checked against tabulated enthalpies (of metal halides, carbonyls and RuO₄), all four methods put the way from the gaseous precursor to the film too far uphill, by a mean 1.6 to 1.9 eV a molecule (47% to 57% of the mean size). Their spread doesn't show this error, and how it's shared among the steps is unknown.", "That check is of clean faces. Among spectators only two values were checked, water's binding among O on Ru and CO's barrier to burning among O on Rh (with 0.44 of a layer, against the measured 0.5), and the mean absolute error was 0.18 eV (20% of the mean size) in rev-vdW-DF2, 0.33 (37%) in r²SCAN+rVV10, 0.18 (21%) in optB88-vdW and 0.27 (30%) in RPBE. These are too few for a pass.", "A lower arrangement may exist. A fragment that is no step's reactant has seldom had such a start.", "Of 161 random states and tops on covered faces, a search twice as long from another seed found one lower by over 0.1 eV for 29 (18%), by 1.12 eV at most, and only a higher one for 25. It found one for 1 of the 2 that had none.", "In 14 random cases with no spin in the narrower cells, VASP's r²SCAN+rVV10 gave the saddles' heights over their two ends within 0.008 eV of this program's on average (1.0% of their mean size), and 0.04 eV at worst."], "search": "The learned potential PET-MAD relaxed 112 starts, and then 96 changes to the lowest. The starts brought the free molecule down onto the layer, so a lower form may lie behind a barrier. Another learned potential relaxed the lowest again, with more starts. DFT relaxed 4 of the proposed structures.", "reaction": "Ti(CH3)2Cp2(g) → Ti(CH3)2Cp2*", "its_energy_eV": {"covered": {"rev-vdW-DF2": -0.68, "r²SCAN+rVV10": -0.69, "optB88-vdW": -0.83, "RPBE": 0.35, "range": "1.18 eV, 185% of their mean size (0.15 eV without RPBE)", "signs": "differ, but only by RPBE's"}, "clean": {"rev-vdW-DF2": -0.67, "r²SCAN+rVV10": -0.7, "optB88-vdW": -0.81, "RPBE": 0.37}}, "rise_from_the_clean_face_eV": {"rev-vdW-DF2": -0.01, "r²SCAN+rVV10": 0.02, "optB88-vdW": -0.03, "RPBE": -0.01, "range": "0.05 eV, of values near zero (0.05 eV without RPBE)", "signs": "too near zero to tell"}, "in_rev-vdW-DF2": {"bonded": "no bond to the slab", "bonded_on_the_clean_face": "no bond to the slab", "bonds_to_the_slab_Å": "none, and the nearest contact is 2.87 Å", "own_bonds_Å": {"Ti1–C2": 2.17, "Ti1–C6": 2.16, "Ti1–C10": 2.39, "Ti1–C12": 2.37, "C10–C12": 1.43, "Ti1–C14": 2.42, "C12–C14": 1.42, "Ti1–C16": 2.46, "C14–C16": 1.41, "Ti1–C18": 2.44, "C10–C18": 1.41, "C16–C18": 1.42, "Ti1–C20": 2.38, "Ti1–C22": 2.39, "C20–C22": 1.42, "Ti1–C24": 2.42, "C22–C24": 1.41, "Ti1–C26": 2.42, "C24–C26": 1.42, "Ti1–C28": 2.41, "C20–C28": 1.42, "C26–C28": 1.41}, "bader_charge_e": -0.04, "bader_charges_e": {"Ti1": 1.71, "C2": -0.37, "C6": -0.37, "C10": -0.15, "C12": -0.19, "C14": -0.12, "C16": -0.1, "C18": -0.11, "C20": -0.15, "C22": -0.15, "C24": -0.11, "C26": -0.11, "C28": -0.11}, "work_function_eV": {"the_layer_alone": 4.85, "with_it": 4.9}, "wavenumbers_cm-1": "21 28 34 38 40 49 57 74 153 194 197 206 224 235 240 247 267 288 304 325 400 460 471 520 526 586 590 598 601 663 685 795 800 804 806 812 823 829 831 833 836 887 899 900 903 1003 1007 1009 1016 1046 1054 1056 1061 1110 1122 1129 1134 1246 1252 1358 1361 1368 1371 1392 1396 1399 1403 1425 1432 1434 1436 2919 2923 2994 3000 3011 3014 3113 3120 3127 3134 3136 3142 3145 3150 3154 3162", "structure_Å": "Ti1 0.00 0.00 5.16; C2 0.04 2.05 5.85; H3 -0.98 2.37 6.10; H4 0.66 2.12 6.76; H5 0.44 2.76 5.11; C6 -0.91 -0.76 6.97; H7 -0.27 -0.53 7.83; H8 -1.89 -0.28 7.11; H9 -1.08 -1.85 6.95; C10 -1.04 -1.07 3.30; H11 -0.61 -1.99 2.90; C12 -0.69 0.25 2.91; H13 0.09 0.52 2.19; C14 -1.49 1.16 3.65; H15 -1.46 2.24 3.58; C16 -2.33 0.40 4.49; H17 -3.03 0.80 5.22; C18 -2.05 -0.98 4.28; H19 -2.52 -1.81 4.80; C20 1.65 -1.63 4.62; H21 1.37 -2.53 4.08; C22 2.07 -0.41 4.04; H23 2.17 -0.20 2.98; C24 2.36 0.50 5.09; H25 2.69 1.53 4.98; C26 2.12 -0.17 6.32; H27 2.20 0.27 7.31; C28 1.69 -1.48 6.03; H29 1.41 -2.24 6.76"}, "doubts": ["Some of these results are doubtful; see the notes after them."], "notes_on_the_results": {"doubts": ["Ti(CH3)2Cp2* has a pose 0.45 eV lower in rev-vdW-DF2 that counts as broken, though its Ti–C distance is only 2.71 Å, so its energy depends on where a bond is taken to end.", "In rev-vdW-DF2 2 of 4 starts of Ti(CH3)2Cp2* didn't stay as they were. The lowest of those became Ti(CH3)Cp2* + CH3*, 0.55 eV below the given state, which may be short-lived."]}, "run_times": ["a search for a fragment's layers with the learned potential PET-MAD (136 atoms): 6,369 s on 16 vCPUs (AMD EPYC).", "anneals by molecular dynamics, and relaxations with a learned potential, and not DFT (112 atoms): 98 s on one shared H100.", "relaxations with a learned potential, and not DFT, 2 runs (112 to 141 atoms): 3 to 14 s each on one shared H100.", "rev-vdW-DF2 relaxation of a slab in our DFT code, 8 runs (112 to 141 atoms): 106 to 1,040 s each on 16 vCPUs (AMD EPYC).", "rev-vdW-DF2 single point on a slab in our DFT code, with a search for lower electronic states, 4 runs (112 to 141 atoms): 40 to 276 s each on 16 vCPUs (AMD EPYC).", "a search for a fragment's poses with the learned potential PET-MAD (141 atoms): 1,394 s on 16 vCPUs (AMD EPYC).", "r²SCAN+rVV10 single point on a slab in our DFT code, with a search for lower electronic states, 2 runs (112 to 141 atoms): 165 to 175 s each on 16 vCPUs (AMD EPYC).", "optB88-vdW single point on a slab in our DFT code, with a search for lower electronic states, 2 runs (112 to 141 atoms): 55 to 63 s each on 16 vCPUs (AMD EPYC).", "RPBE single point on a slab in our DFT code, with a search for lower electronic states, 2 runs (112 to 141 atoms): 42 to 52 s each on 16 vCPUs (AMD EPYC).", "rev-vdW-DF2 force constants of an adsorbate by finite differences in our DFT code, 5 runs (141 atoms): 930 to 1,241 s each on 16 vCPUs (AMD EPYC)."]}